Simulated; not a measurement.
{"formula": "BaCrO4", "space_group": "Pnma", "property": "the elastic constants, and the bulk, shear and Young's moduli", "method": {"name": "small strains, starting from the crystal as relaxed in LDA", "program": "our DFT code", "run_in": "LDA", "as_run": ["Our DFT code strained the relaxed crystal, in LDA."], "by_quantity": ["elastic constant C₁₁, elastic constant C₁₂, elastic constant C₁₃, elastic constant C₃₃, elastic constant C₄₄, elastic constant C₆₆: LDA; from a calculation that gave no moduli"], "in_general": "The cell is strained slightly along each independent direction, its atoms are relaxed, and the elastic constants are read from the stresses, in the ground state's own method and magnetic order. The moduli are Hill's means for a dense polycrystal at 0 K. They say how a perfect crystal gives at first, and nothing of when it yields or breaks. Our DFT code, VASP or ABINIT gives the forces and stresses, and our own scripts fit the constants to them. Outside our DFT code they also relax the atoms, and they correct VASP's stress for its cutoff."}, "notes": ["Our DFT code strained the relaxed crystal, in LDA."], "caution": "Some of these results are doubtful; see the notes after them.", "values": {"bulk_modulus_in_GPa": null, "shear_modulus_in_GPa": null, "Young's_modulus_in_GPa": null}, "structure": {"cell": {"a": 8.942, "b": 5.332, "c": 7.169}, "sites": [["Ba", "4c", 0.1853, 0.25, 0.1539], ["Cr", "4c", 0.0546, 0.25, 0.6981], ["O", "4c", 0.1757, 0.25, 0.5289], ["O", "4c", 0.3819, 0.25, 0.8726], ["O", "8d", 0.0824, 0.0021, 0.8279]], "relaxed_in": "LDA", "starting_structure": "a calculated one from the Materials Project"}, "notes_on_the_results": {"notes": ["Elastic constants in GPa (atoms relaxed under strains of about 1%, x along a and y in the plane of a and b): C₁₁ = 111, C₁₂ = 58.5, C₁₃ = 48.8, C₂₂ = 85.3, C₂₃ = 34.7, C₃₃ = 128, C₄₄ = 0.2, C₅₅ = 32.9, C₆₆ = 20.4.", "Hill's mean would give a bulk modulus of 66.5 GPa and a shear modulus of 11.9 GPa. Those may be far off, and don't count as results, since the strain ε₄ costs too little to tell whether the crystal is mechanically stable."]}, "run_times": {"this_calculation": ["Our DFT code, LDA relaxation in a fixed cell for the elastic constants, 7 runs (24 atoms, 60 k-points): from 10 s (3 steps) to 59 s (11 steps) on 16 vCPUs, summing to 3.8 min."]}}